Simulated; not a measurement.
{"formula": "Fe2Ge", "space_group": "Pnma", "property": "electric field gradients and quadrupole couplings", "method": {"name": "r²SCAN", "program": "dft", "known_error": "In our tests on 74 crystals, none a known magnet or with a U, 83 quadrupole couplings lay typically 10% from the measured ones, but small ones can be far off, and in four salts with nearly degenerate d orbitals Fe's Mössbauer splittings were mostly 1.6 to 3 times too large."}, "notes": ["The gradients are for atoms at rest. Vzz is the tensor's principal value of largest size. A coupling is the size of eQVzz/h, for the isotope's tabulated quadrupole moment Q (Stone, IAEA, INDC(NDS)-0833, 2021). A site's number counts its element's sites in the structure's order.", "The gradients are those of the magnetic state, whose order, uneven filling of the orbitals or slight distortion can give a site a gradient or an asymmetry that the structure's symmetry forbids. Where it makes a site's atoms differ, the largest is given. An NQR line leaves out the hyperfine field of that order, which would split it.", "The remaining notes are on the crystal's structure and ground state.", "r²SCAN puts the magnetic metals Cr, Fe and Co too low in energy beside many of their compounds, so one that has been made can seem unstable, most of all where that element is among its competing phases.", "r²SCAN can give a metal moments that are too large, or that the real one lacks, and can choose the wrong order."], "caution": "Some of these results are doubtful; see the notes after them.", "values": {"sites": {"Fe1": {"Vzz_1e21_V_per_m2": -4.67, "asymmetry": 0.32}, "Fe2": {"Vzz_1e21_V_per_m2": 2.62, "asymmetry": 0.55}, "Ge": {"Vzz_1e21_V_per_m2": -7.88, "asymmetry": 0.2, "Vzz_axis": "at 41° to its shortest bond (to Fe)", "isotope": "73Ge", "quadrupole_coupling_size_MHz": 37.3, "highest_NQR_line_MHz": 6.2}}}, "structure": {"cell": {"a": 6.119, "b": 3.077, "c": 8.095}, "sites": [["Fe", "4c", 0.1064, 0.25, 0.2277], ["Fe", "4c", 0.1125, 0.25, 0.5911], ["Ge", "4c", 0.1749, 0.25, 0.9072]], "relaxed_in": "r²SCAN", "starting_structure": "a calculated one from the Alexandria database"}, "ground_state": {"method": "r²SCAN", "program": "dft", "energy_above_hull_meV_per_atom": 87, "magnetic_order": "ferromagnetic"}, "notes_on_the_results": {"notes": ["By Löwdin's projections, Ge's p orbital along the axis of Vzz holds 1.20 electrons, and the two across it 1.00 each on average. These counts move charge from anions to cations, so they compare only between sites with like neighbours, and to about 0.03 electron. In our tests such counts followed large changes of a gradient, but not always those of about 10%.", "At Fe1 and Fe2, a coarser mesh of k-points may change the gradient by up to a quarter, or by 0.04 × 10²¹ V/m² where it is small.", "The remaining notes are on the crystal's structure and ground state.", "The crystal's relaxation moved far from the starting structure."]}, "run_times": {"this_property": ["r²SCAN single point with electric field gradients, 2 runs (12 atoms, spin-polarised): 79 s (528 k-points) and 3.0 min (1,248 k-points) on 16 vCPUs (Intel Xeon).", "r²SCAN single point (12 atoms, 528 k-points, spin-polarised): 88 s on 16 vCPUs (Intel Xeon).", "Together these used 92 vCPU-minutes."]}}